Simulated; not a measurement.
{"formula": "ScHfFe2", "space_group": "P4/mmm", "property": "magnetic ground state among collinear orders", "method": {"name": "r²SCAN", "program": "dft", "known_error": "On metals of V to Ni other than oxides and halides in our tests, it told rightly whether a magnet has a net moment or is an antiferromagnet in 82 of 96, made strong magnets' net moments 14% too large on average, and gave moments to 13 of 22 that have no magnetic order. Its competing phases and elements may have used any of our builds. Put on one zero, their energies agreed within 0.13 meV per atom in nine of ten, but about one magnetic run in fifty ended in another state."}, "notes": ["The moments are spins alone, and a site's is that within a sphere whose radius is about 0.4 of its atom's shortest bond.", "The values with spin–orbit coupling rest on a further run, with no atom moved and the spins started along c. All the others leave it out.", "r²SCAN puts the magnetic metals Cr, Fe and Co too low in energy beside many of their compounds, so one that has been made can seem unstable, most of all where that element is among its competing phases.", "Plain r²SCAN's moments in the antiferromagnetic metals that we tested were about right where the measured ones are large, but 1 to 2 μB too high where those are about 2 μB or less. Plain r²SCAN also gives moments, small or large, to many metals that have no magnetic order."], "caution": "Some of these results are doubtful; see the notes after them.", "values": {"magnetic_order": "antiferromagnetic", "kind_of_order_is_decided_in_this_method": true, "net_moment_μB_per_formula_unit": 0.0, "site_moments_μB": {"Fe": [2.12, -2.12]}, "with_spin_orbit": {"sizes_of_spin_moments_μB": {"Fe": 2.13}}, "without_it_on_the_same_k_points": {"sizes_of_spin_moments_μB": {"Fe": 2.13}}, "list_of_orders": [{"order": "parallel spins", "energy_meV_per_magnetic_atom": 0}, {"order": "spins opposed in none of the Fe–Fe pairs at 2.83 Å, none at 3.27 Å and all at 3.43 Å", "energy_meV_per_magnetic_atom": 6.8}, {"order": "the ground state's order (spins opposed in none of the Fe–Fe pairs at 2.83 Å, half at 3.27 Å and none at 3.43 Å)", "energy_meV_per_magnetic_atom": 8.2}, {"order": "spins opposed in all of the Fe–Fe pairs at 2.83 Å, none at 3.27 Å and all at 3.43 Å", "energy_meV_per_magnetic_atom": 63}]}, "structure": {"cell": {"a": 3.227, "c": 6.271}, "sites": [["Sc", "1a", 0, 0, 0], ["Hf", "1b", 0, 0, 0.5], ["Fe", "2h", 0.5, 0.5, 0.2687]], "relaxed_in": "r²SCAN", "starting_structure": "a calculated one from the Alexandria database"}, "ground_state": {"method": "r²SCAN", "program": "dft", "energy_above_hull_meV_per_atom": 197}, "notes_on_the_results": {"notes": ["By their coarse meshes of k-points, the list's energies can be several meV off.", "Spins are parallel out to 2.90 Å, and opposed in half of the Fe–Fe pairs at 3.23 Å and in none at 3.37 Å. The spins form alternating (100) layers, 3.2 Å apart.", "This is the lowest state found from 19 collinear starts. The list's distances and energies, per Fe, are from rougher runs with fewer k-points, on the structure relaxed from parallel spins. With the two compared states relaxed and with the full k-points, this state lies 10.0 meV per Fe below parallel spins. The list leaves out further states, from +73 up.", "In its magnetic order, a distortion strains the crystal by up to 2.2%, which is averaged out in the structure that is given."]}}